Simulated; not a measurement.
{"formula": "LaCuTe2", "space_group": "P2_1/c", "property": "spin–orbit splittings at the band edges", "method": {"name": "r²SCAN with spin–orbit coupling", "program": "dft", "known_error": "In our tests on 11 semiconductors with no atom heavier than tellurium, r²SCAN's split-off energies were typically 5% under the measured ones (in Carrier and Wei, arXiv:cond-mat/0403409), while its gaps are usually too narrow, and its spin splittings have had only one test against measurement (Sakano et al., arXiv:1205.3005)."}, "notes": ["The bands, and so the gap, were made self-consistent with spin–orbit coupling, with no atom moved.", "The crystal has an inversion, which with time reversal keeps every level twofold, so no band's spins are split.", "The remaining notes are on the crystal's structure and ground state.", "r²SCAN+rVV10 puts Cu's and Ag's filled d levels too high, so such a compound's gap is typically 0.6 to 1.1 eV too narrow, and can close.", "With spin–orbit coupling a gap in r²SCAN+rVV10 is usually too narrow, so it needn't be nearer the real one than the gap without."], "caution": "Some of these results are doubtful; see the notes after them.", "structure": {"cell": {"a": 7.184, "b": 8.088, "c": 7.677, "beta": 95.73}, "sites": [["La", "4e", 0.1916, 0.0487, 0.3021], ["Cu", "4e", 0.443, 0.6519, 0.4516], ["Te", "4e", 0.0934, 0.7192, 0.4971], ["Te", "4e", 0.399, 0.11, 0.724]], "relaxed_in": "r²SCAN+rVV10", "starting_structure": "a calculated one from the Alexandria database"}, "values": {"r²SCAN_gap_without_the_coupling_eV": 0.87, "r²SCAN_gap_with_the_coupling_eV": 0.68, "valence_top_at": "Γ", "conduction_bottom_at": "Γ", "valence_spin_splitting_meV": 0, "valence_spin_splitting_coefficient_α_eV_Å": 0, "conduction_spin_splitting_meV": 0, "conduction_spin_splitting_coefficient_α_eV_Å": 0}, "ground_state": {"method": "r²SCAN+rVV10", "program": "dft", "energy_above_hull_meV_per_atom": 45, "magnetic_order": "none"}, "notes_on_the_results": {"notes": ["Without the coupling, the valence edge at Γ has three levels within 346 meV. With it, the second pair of levels there lies 196 meV lower than the first, and the third 784 meV lower. The closest fit to one threefold level has a split-off energy of 629 meV. That doesn't count as a value, since levels so far apart may be unrelated, and fit by chance.", "Without the coupling, the conduction edge isn't a threefold level that lies clear of the other bands, so it gets no split-off energy.", "The remaining notes are on the crystal's structure and ground state.", "Learned potentials relaxed some other structures of this formula and put them higher, and DFT didn't calculate them, so one may still be lower."]}, "run_times": {"this_property": ["r²SCAN single point (16 atoms, 24 k-points): 16 s on 4 vCPUs (AMD EPYC).", "r²SCAN single point (16 atoms, 90 k-points): 13 s on 16 vCPUs (AMD EPYC).", "r²SCAN single point with band energies (16 atoms, 60 k-points, bands at 123 k-points): 29 s on 16 vCPUs (AMD EPYC).", "r²SCAN single point with band energies (16 atoms, 60 k-points, bands at 5 k-points): 35 s on 4 vCPUs (AMD EPYC).", "r²SCAN+SOC single point with band energies (16 atoms, 36 k-points, with a search for the band edges over many further k-points): 35 s on 16 vCPUs (AMD EPYC).", "Together these used 24 vCPU-minutes."]}}